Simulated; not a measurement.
{"material": "amorphous Hf₅₂Si₃₂La₁₆ oxynitride with 20% N", "nominal_atomic_percent": {"Hf": 18.94, "La": 5.83, "N": 12.72, "O": 50.86, "Si": 11.66}, "how_its_cells_were_made": "The learned potential PET-MAD-S 1.6 cooled 6 melts of about 97 atoms (starting temperature 4100 to 4500 K) at 91 to 99 K/ps, with its pressure corrected to DFT's, to 45% of their starting temperature, and then to 300 K in a few ps. VASP, in r²SCAN+rVV10 without spin, then relaxed each glass's atoms and volume at 0 K. Springs kept the hot anions from pairing. So fast a quench leaves more disorder than a real glass has, and the composition may really crystallise or unmix.", "cell": "Number 6 of 6. One cell's values scatter about the glass's.", "atoms_in_the_cell": {"Hf": 18, "La": 6, "N": 12, "O": 49, "Si": 11}, "structure": {"method": "A learned potential's quench, last relaxed in r²SCAN+rVV10 by our DFT code.", "cubic_cell_side_angstrom": 10.863, "positions_angstrom": {"Hf": [[3.32, 4.88, 2.3], [0.67, 3.11, 10.56], [3.89, 2.75, 10.63], [0.28, 10.27, 5.6], [0.23, 7.2, 6.25], [7.92, 4.95, 6.04], [3.14, 4.76, 5.59], [6.78, 8.73, 1.92], [10.65, 7.11, 10.24], [4.66, 9.65, 9.82], [2.92, 8.39, 1.26], [0.01, 4.28, 5.02], [1.69, 9.13, 8.59], [1.58, 1.92, 7.5], [6.37, 2.6, 3.35], [6.0, 5.91, 3.75], [10.08, 8.95, 2.43], [8.32, 1.1, 1.23]], "La": [[1.6, 1.7, 2.82], [8.71, 4.9, 1.55], [2.75, 5.74, 9.29], [5.31, 7.82, 7.0], [8.66, 2.66, 8.89], [8.7, 9.78, 8.81]], "N": [[6.77, 6.95, 0.45], [8.44, 9.87, 1.61], [1.42, 5.92, 5.01], [10.84, 9.37, 9.91], [2.33, 3.61, 0.9], [6.65, 10.02, 6.19], [6.35, 1.16, 1.84], [2.55, 9.91, 10.42], [6.46, 8.79, 9.12], [9.7, 5.8, 6.04], [4.92, 9.61, 1.06], [10.51, 2.55, 3.89]], "O": [[4.89, 3.45, 5.32], [7.29, 4.19, 10.31], [5.2, 1.0, 4.67], [3.64, 5.85, 7.18], [1.49, 3.6, 6.36], [0.06, 2.46, 8.72], [8.7, 7.23, 9.37], [0.27, 5.09, 10.08], [0.67, 1.0, 0.47], [1.99, 6.51, 2.32], [9.19, 3.27, 6.06], [4.94, 0.84, 10.31], [1.4, 10.76, 7.52], [5.34, 4.16, 2.6], [10.83, 7.73, 3.9], [10.63, 5.21, 3.11], [4.22, 9.49, 5.41], [10.65, 1.24, 6.15], [10.24, 10.36, 3.87], [8.5, 0.75, 7.47], [2.07, 0.06, 4.59], [4.66, 6.85, 2.07], [7.18, 4.21, 7.75], [9.66, 2.94, 0.41], [7.39, 7.1, 2.98], [0.97, 9.52, 1.59], [0.95, 7.2, 8.16], [8.03, 1.29, 4.94], [6.05, 9.51, 3.57], [1.77, 8.71, 5.7], [4.9, 3.75, 9.1], [4.21, 7.53, 10.51], [6.53, 6.38, 5.65], [8.08, 2.81, 2.42], [3.64, 8.81, 8.25], [6.23, 1.77, 6.88], [2.46, 2.56, 9.3], [3.51, 1.7, 6.8], [2.98, 8.88, 3.19], [10.13, 8.96, 6.71], [1.74, 7.34, 10.7], [4.4, 5.07, 0.31], [9.95, 7.2, 1.2], [3.74, 1.42, 1.54], [2.54, 3.71, 3.71], [4.07, 5.9, 4.27], [6.14, 6.18, 8.87], [8.13, 0.82, 10.19], [7.36, 4.41, 4.17]], "Si": [[4.86, 2.01, 6.04], [0.84, 6.4, 3.47], [5.62, 10.22, 4.9], [7.09, 7.32, 9.7], [0.98, 10.3, 0.1], [5.15, 6.52, 0.55], [2.78, 9.46, 4.64], [6.3, 4.54, 9.08], [7.34, 0.66, 6.38], [5.0, 0.46, 1.13], [9.56, 1.96, 5.11]]}}, "density": {"method": "The volume that VASP's r²SCAN+rVV10 gave after the learned potential's quench.", "known_error": "It was 4% from the measured density (root mean square) in 45 oxide glasses and dense films.", "g_per_cm3": 6.87}, "thermal_conductivity": {"method": "Calculated by the harmonic theory of Allen and Feldman, in r²SCAN+rVV10 without spin, by our plane-wave PAW DFT code. That relaxed the cell's atoms again at its volume, to 0.003 eV/Å, and found its force constants by perturbation theory, at 500 eV and Γ. They were interpolated to 4×4×4 wavevectors, with the long-ranged forces of the Born charges. A mode's diffusivity sums its couplings to the others by the heat flux, and we gave that sum's delta function a Gaussian's standard deviation of 1.2 meV, which is four spacings of the lower half of the modes. The modes have Bose–Einstein statistics, and the structure is frozen at every temperature. Anharmonicity, the long free paths of sound waves, any electrons' heat and a film's interfaces are left out.", "known_error": "It usually reads low, and it failed its check on films. For about 55 bulk oxide glasses at room temperature, it gave a median 0.8 of the measured value, and 0.65 to 1.1 for eight in ten. About a quarter of those were measured as diffusivities, which we multiplied by our own heat capacities. For 19 oxide and nitride films the median was 0.8 too, but that range was 0.5 to 1.6, and it predicted the changes between one laboratory's films no better than assuming none. In–Zn and In–Ga–Zn oxides read 0.45 to 0.75, and no oxide of Hf or Zr could be checked. Other temperatures are nearly unchecked, and the cold values can be much lower still, as Si₃N₄'s was at 100 K.", "at_300_k_w_per_m_k": 0.65, "along_x_y_and_z_at_300_k_w_per_m_k": [0.656, 0.663, 0.63], "by_temperature_w_per_m_k": {"100 K": 0.349, "150 K": 0.459, "200 K": 0.542, "250 K": 0.604, "300 K": 0.65, "400 K": 0.71, "500 K": 0.746, "600 K": 0.768}}, "dielectric_response": {"method": "Perturbation theory in r²SCAN+rVV10 by our DFT code, on a shifted 2×2×2 mesh, with the ions' part from the harmonic modes at Γ. One soft mode can dominate that part in a cell.", "known_error": "These weren't themselves checked against measurements. In 356 oxide cells both constants were a median 2% above those of a method in VASP, whose static constant erred by about 25% against measured oxides. That one was 1.6 to 1.8 times too high for five of nine films with much La or Zr, and only 0.4 to 0.6 of the four highest measured constants, those of Nb₂O₅, SrTa₂O₆, LaLuO₃ and a bismuth borate.", "electronic_dielectric_constant": 4.12, "static_dielectric_constant": 16.4, "mean_born_charges_e": {"Hf": 4.72, "La": 4.23, "N": -2.74, "O": -2.32, "Si": 3.31}}, "run_times": ["r²SCAN+rVV10 relaxation, perturbation theory with a field and Allen–Feldman sums in our DFT code (96 atoms): 694 s on 16 vCPUs (AMD EPYC)."]}